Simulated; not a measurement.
{"material": "amorphous Si₆₄Al₂₉B₇ oxynitride with 59% N", "family": "silicate glasses and oxynitrides", "design": {"base": "Si", "second": "B", "second_percent": 7, "third": "Al", "third_percent": 29, "fourth": null, "fourth_percent": 0, "nitrogen": 59}, "nominal_atomic_percent": {"Al": 12.06, "B": 2.91, "N": 34.47, "O": 23.96, "Si": 26.61}, "method": "One cell of this glass, which learned potentials quenched from the melt and DFT then relaxed. One cell's values scatter about the glass's. Springs kept the hot anions from pairing. So fast a quench leaves more disorder than a real glass has, and the composition may really crystallise or unmix. VASP then calculated the cells in r²SCAN+rVV10 at one k-point, without spin. A cell counts as relaxed if no force is over 0.15 eV/Å. A learned potential proposes how the ions follow a strain or a field, and directions in which it slides are pinned. That can leave one cell's modulus a fifth too high. The moduli are Voigt's averages, an upper bound. Neighbours are counted within 1.32 times the cation's usual distance to its three nearest anions, and their means are over the cations. The mean bond length averages each kind of bond's median. The formation energy is from the elements' crystals and molecules, whose runs had their own cutoff and k-meshes, with no correction. The electrons' responses are plain r²SCAN's. The spectrum is of independent electrons on a finer mesh, with the empty bands raised by HSE06's shift. Tauc's line is fitted where α is 30,000 to 200,000 per cm, and no gap is given where it ends well below the cells' lowest transitions. The index is at 633 nm, from ε∞ in a finite field, with that spectrum's dispersion.", "check_against_measurements": {"summary": "Against measurements on dense films and bulk glasses of oxides and oxynitrides, this method's mean error, and its root-mean-square error in a change, were: density 1% low and 5% (45 cases); Young's modulus 18% low and 21% (29 cases); index 1% high and 3% (34 cases); dielectric constant κ 3% low and 37% (76 cases); Tauc gap 13% low and 23% (31 cases, and 1 with no value). Over amorphous materials of all sorts, they were 1% high and 2% for 50 bond lengths, and 1% high and 13% for 53 coordination numbers. No formation energy or thermal conductivity was compared.", "properties": {"density": {"bar": "met", "least_change_taken_as_resolved": "12%"}, "Young's modulus": {"bar": "missed, with an error in a change of 21% (23% among films), against a bar of 11% and 64% for predicting no change", "least_change_taken_as_resolved": "26%"}, "refractive index": {"bar": "missed, with an error in a change of 4.1% among films, against a bar of 3.5% and 19% for predicting no change", "least_change_taken_as_resolved": "7%"}, "dielectric constant κ": {"bar": "missed, with an error in a change of 37% (45% among films), against a bar of 15% and 90% for predicting no change", "least_change_taken_as_resolved": "57%"}, "Tauc gap": {"bar": "missed, with an error in a change of 23%, against a bar of 9% and 39% for predicting no change", "least_change_taken_as_resolved": "26%"}, "mean bond length": {"bar": "missed, with an error in a change of 2.7% among films, against a bar of 2% and 22% for predicting no change", "least_change_taken_as_resolved": "4%"}, "mean coordination number": {"bar": "missed, with an error in a change of 13% (15% among films), against a bar of 10% and 69% for predicting no change", "least_change_taken_as_resolved": "17%"}}}, "atoms_in_the_cell": {"Al": 12, "B": 3, "N": 33, "O": 23, "Si": 25}, "density_g_per_cm3": 2.785, "youngs_modulus_gpa": 165.566, "mean_coordination": 3.925, "mean_bond_length_angstrom": 1.731, "formation_energy_ev_per_atom": -1.785, "static_dielectric_constant": 7.699, "refractive_index": 1.836, "tauc_gap_ev": 4.662, "bulk_modulus_gpa": 113.378, "shear_modulus_gpa": 65.878, "electronic_dielectric_constant": 3.289, "hse06_gap_between_levels_at_gamma_ev": 4.004, "failures": [], "structure_from_the_learned_potential": {"cubic_cell_side_angstrom": 10.436, "positions_angstrom": {"Al": [[8.543, 8.085, 6.896], [5.702, 6.815, 1.945], [7.571, 0.704, 3.876], [0.502, 4.476, 0.234], [6.492, 3.125, 5.542], [3.267, 5.739, 1.025], [0.171, 5.807, 3.112], [1.058, 7.104, 6.166], [3.694, 3.323, 6.433], [5.239, 9.784, 5.383], [6.225, 0.994, 8.632], [4.652, 4.875, 4.202]], "B": [[2.502, 4.211, 9.096], [1.577, 5.045, 5.403], [6.916, 8.422, 4.272]], "N": [[6.109, 0.908, 2.836], [6.298, 5.024, 8.713], [2.314, 4.626, 0.003], [8.3, 9.232, 8.406], [9.024, 10.324, 2.917], [3.617, 4.089, 8.231], [4.899, 3.054, 4.524], [8.148, 1.383, 8.871], [7.184, 7.316, 9.863], [7.517, 7.535, 5.262], [7.299, 9.711, 0.855], [10.144, 0.53, 5.399], [1.415, 6.151, 4.467], [9.797, 2.912, 0.373], [8.975, 4.031, 8.325], [7.355, 5.895, 1.532], [3.541, 1.937, 2.154], [9.975, 6.034, 10.414], [10.229, 2.197, 3.524], [1.496, 6.781, 1.907], [4.022, 0.322, 4.406], [4.966, 7.456, 8.09], [7.866, 2.089, 5.08], [0.439, 0.028, 8.247], [9.391, 8.008, 1.284], [3.939, 5.965, 2.876], [4.748, 6.536, 0.372], [3.023, 9.721, 8.386], [8.97, 5.496, 3.88], [6.212, 8.35, 2.988], [5.726, 9.815, 9.374], [10.304, 8.384, 6.373], [4.986, 0.023, 7.063]], "O": [[2.175, 0.37, 0.194], [10.295, 3.014, 6.273], [2.451, 4.087, 5.389], [5.568, 2.988, 7.047], [0.604, 5.33, 6.503], [2.861, 1.839, 6.855], [2.756, 8.346, 3.881], [7.406, 4.732, 6.145], [6.942, 9.75, 4.88], [9.748, 10.37, 0.143], [6.527, 5.186, 3.889], [8.11, 3.376, 2.364], [1.249, 8.374, 10.058], [1.152, 3.83, 8.588], [0.257, 4.35, 2.118], [4.662, 8.174, 5.594], [4.418, 9.819, 1.359], [8.511, 6.463, 7.525], [2.098, 9.962, 5.95], [2.638, 7.03, 6.799], [5.548, 2.387, 9.462], [4.646, 5.551, 5.85], [1.424, 10.36, 3.303]], "Si": [[0.05, 4.062, 7.453], [7.724, 5.915, 4.961], [5.22, 3.677, 8.548], [2.627, 9.89, 4.289], [3.272, 0.345, 7.047], [2.53, 6.88, 3.291], [4.636, 1.663, 3.425], [4.662, 9.157, 8.297], [0.424, 9.953, 6.552], [5.981, 9.851, 2.0], [9.701, 3.018, 2.124], [7.738, 5.114, 7.797], [7.796, 4.906, 2.755], [4.235, 6.972, 6.573], [10.391, 0.488, 3.675], [9.282, 0.036, 8.984], [0.433, 7.381, 0.642], [3.388, 0.642, 1.214], [7.14, 8.999, 9.711], [8.9, 9.641, 1.385], [1.656, 9.813, 9.391], [8.858, 2.757, 9.463], [8.432, 6.725, 0.494], [9.537, 2.133, 5.175], [5.7, 6.545, 9.414]]}}, "structure_relaxed_by_dft": {"cubic_cell_side_angstrom": 10.404, "positions_angstrom": {"Al": [[8.512, 8.063, 6.868], [5.678, 6.771, 1.954], [7.558, 0.714, 3.853], [0.512, 4.438, 0.197], [6.476, 3.107, 5.537], [3.243, 5.721, 1.03], [0.165, 5.816, 3.079], [1.054, 7.086, 6.158], [3.682, 3.306, 6.403], [5.239, 9.776, 5.392], [6.168, 0.979, 8.62], [4.648, 4.851, 4.196]], "B": [[2.496, 4.185, 9.081], [1.569, 5.032, 5.364], [6.889, 8.398, 4.259]], "N": [[6.097, 0.913, 2.807], [6.27, 4.998, 8.7], [2.328, 4.576, 0.02], [8.265, 9.197, 8.371], [9.005, 10.299, 2.908], [3.587, 4.076, 8.194], [4.891, 3.037, 4.513], [8.082, 1.375, 8.851], [7.177, 7.277, 9.821], [7.472, 7.515, 5.26], [7.28, 9.659, 0.86], [10.142, 0.547, 5.375], [1.412, 6.148, 4.442], [9.783, 2.875, 0.365], [8.93, 4.01, 8.307], [7.337, 5.871, 1.524], [3.53, 1.953, 2.142], [9.958, 6.005, 10.365], [10.217, 2.2, 3.506], [1.529, 6.747, 1.876], [4.02, 0.332, 4.401], [4.957, 7.433, 8.069], [7.851, 2.087, 5.06], [0.426, 0.046, 8.216], [9.384, 7.964, 1.297], [3.942, 5.928, 2.871], [4.726, 6.518, 0.379], [2.996, 9.691, 8.35], [8.951, 5.48, 3.881], [6.175, 8.323, 2.985], [5.687, 9.773, 9.384], [10.267, 8.366, 6.341], [4.98, 0.051, 7.074]], "O": [[2.153, 0.382, 0.188], [10.27, 3.021, 6.259], [2.46, 4.089, 5.352], [5.533, 2.979, 7.028], [0.598, 5.322, 6.479], [2.82, 1.838, 6.819], [2.779, 8.322, 3.839], [7.372, 4.699, 6.131], [6.928, 9.738, 4.865], [9.713, 10.324, 0.137], [6.51, 5.176, 3.875], [8.09, 3.361, 2.352], [1.252, 8.347, 10.016], [1.118, 3.827, 8.593], [0.247, 4.362, 2.094], [4.641, 8.178, 5.595], [4.386, 9.79, 1.361], [8.496, 6.43, 7.472], [2.1, 9.91, 5.926], [2.629, 7.001, 6.787], [5.489, 2.369, 9.458], [4.649, 5.547, 5.83], [1.435, 10.316, 3.278]], "Si": [[0.033, 4.071, 7.44], [7.703, 5.896, 4.963], [5.182, 3.658, 8.534], [2.637, 9.857, 4.27], [3.26, 0.353, 7.02], [2.542, 6.854, 3.276], [4.627, 1.663, 3.409], [4.636, 9.13, 8.29], [0.424, 9.928, 6.526], [5.958, 9.814, 1.989], [9.684, 3.013, 2.106], [7.705, 5.096, 7.782], [7.779, 4.888, 2.752], [4.226, 6.958, 6.561], [10.381, 0.496, 3.654], [9.236, 0.042, 8.952], [0.449, 7.344, 0.627], [3.374, 0.661, 1.197], [7.11, 8.96, 9.678], [8.878, 9.595, 1.391], [1.634, 9.795, 9.354], [8.8, 2.742, 9.45], [8.416, 6.692, 0.486], [9.519, 2.141, 5.157], [5.679, 6.522, 9.395]]}}, "run_times": ["melt and quench on the learned potential PET-MAD-S 1.6 (with VASP's single points, to correct its pressure), 6 runs (96 to 101 atoms): 6,507 to 10,074 s each on 4 vCPUs (AMD EPYC).", "r²SCAN+rVV10 relaxation in VASP, 6 runs (96 to 101 atoms): 271 to 456 s each on 16 vCPUs (AMD EPYC, Intel Xeon).", "r²SCAN response to a field in VASP, 4 runs (96 to 101 atoms): 451 to 1,270 s each on 16 vCPUs (AMD EPYC, Intel Xeon).", "r²SCAN+rVV10 force constants in VASP, 4 runs (96 to 101 atoms): 659 to 1,013 s each on 16 vCPUs (AMD EPYC).", "r²SCAN+rVV10 elastic constants in VASP, 6 runs (96 to 101 atoms): 576 to 1,180 s each on 16 vCPUs (AMD EPYC, Intel Xeon).", "HSE06 levels in VASP, 4 runs (96 to 101 atoms): 107 to 253 s each on 16 vCPUs (AMD EPYC, Intel Xeon).", "r²SCAN optical spectrum in VASP, 4 runs (96 to 101 atoms): 440 to 899 s each on 16 vCPUs (AMD EPYC, Intel Xeon)."]}